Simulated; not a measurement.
{"formula": "MnNiPtAl", "space_group": "I-4m2", "property": "relaxed structure and formation energy", "method": {"name": "r²SCAN", "program": "dft", "known_error": "On magnetic metals in our tests, it missed measured formation enthalpies by 0.08 eV per atom and volumes by 2% on average. Its competing phases and elements may have used any of our builds. Put on one zero, their energies agreed within 0.13 meV per atom in nine of ten, but about one magnetic run in fifty ended in another state."}, "notes": ["A learned potential took the relaxation's first steps, and DFT finished it. No distortion of lower symmetry was looked for, except any that an order of spins or orbitals brings, so the crystal may be unstable against one.", "The values with spin–orbit coupling rest on a further run, with no atom moved and the spins started along c. All the others leave it out.", "The hull is built from a list of measured and predicted phases of these elements, in the same method. Most of those were relaxed by a learned potential and then loosely by DFT, which in a few left the potential's cell as it was.", "In our tests the cohesive energies of 22 transition metals missed by 0.4 eV per atom on average, and a compound carries its elements' errors in proportion.", "The states at the Fermi level are averaged over about 0.1 eV.", "Our list of phases has no other structure of this formula, so none was compared.", "r²SCAN can give a metal moments that are too large, or that the real one lacks, and can choose the wrong order."], "structure": {"cell": {"a": 3.977, "c": 6.768}, "sites": [["Mn", "2a", 0, 0, 0], ["Ni", "2c", 0, 0.5, 0.25], ["Pt", "2d", 0, 0.5, 0.75], ["Al", "2b", 0, 0, 0.5]], "relaxed_in": "r²SCAN", "before_relaxation": {"source": "a calculated one from the Alexandria database", "space_group": "I-4m2", "cell": {"a": 3.907, "c": 7.073}, "sites": [["Mn", "2a", 0, 0, 0], ["Ni", "2c", 0, 0.5, 0.25], ["Pt", "2d", 0, 0.5, 0.75], ["Al", "2b", 0, 0, 0.5]]}}, "values": {"formation_energy_eV_per_atom": -0.714, "energy_above_hull_meV_per_atom": 6, "cohesive_energy_eV_per_atom": 5.0, "band_gap_eV": 0.0, "states_at_fermi_level_per_eV_per_atom": 0.31, "unenhanced_sommerfeld_coefficient_mJ_per_K2_per_mol_of_atoms": 0.72, "density_g_per_cm3": 10.41, "volume_Å3_per_atom": 13.38, "magnetic_order": "ferromagnetic", "kind_of_order_is_decided_in_this_method": true, "net_moment_μB_per_formula_unit": 4.61, "formation_energy_with_spin_orbit_eV_per_atom": -0.705, "band_gap_with_spin_orbit_eV": 0.0, "states_at_fermi_level_with_spin_orbit_per_eV_per_atom": 0.32, "dimensions_of_bonding": 3, "is_polar": false, "nearest_neighbours_Å": {"Mn–Ni": 2.61, "Mn–Pt": 2.61, "Ni–Al": 2.61}, "neighbours": {"Mn": "4 Ni at 2.61 Å, 4 Pt at 2.61 Å and 4 Al at 2.81 Å [cuboctahedron]", "Ni": "4 Mn at 2.61 Å, 4 Al at 2.61 Å and 4 Pt at 2.81 Å [cuboctahedron]", "Pt": "4 Mn at 2.61 Å, 4 Al at 2.61 Å and 4 Ni at 2.81 Å [cuboctahedron]", "Al": "4 Ni at 2.61 Å, 4 Pt at 2.61 Å and 4 Mn at 2.81 Å [cuboctahedron]"}, "shortest_distances_of_other_pairs_Å": {"Mn–Mn": 3.98, "Ni–Ni": 3.98, "Pt–Pt": 3.98, "Al–Al": 3.98}, "lowest_mixture_of_other_formulas": [{"formula": "Ni2MnAl", "space_group": "I4/mmm", "share_of_atoms": 0.5, "formation_energy_eV_per_atom": -0.505, "structure_is_by_analogy": true}, {"formula": "PtAl", "space_group": "P2_13", "share_of_atoms": 0.25, "formation_energy_eV_per_atom": -1.11, "structure_is_from": "the Materials Project"}, {"formula": "MnPt", "space_group": "P4/mmm", "share_of_atoms": 0.25, "formation_energy_eV_per_atom": -0.76, "structure_is_from": "the Materials Project"}], "energy_above_that_mixture_meV_per_atom": 6}, "notes_on_the_results": {"notes": ["The formation energy is relative to antiferromagnetic δ-Mn (lower in r²SCAN than its usual form), ferromagnetic fcc Ni, fcc Pt and fcc Al.", "The relaxed crystal is itself among the listed phases, one from Alexandria."]}, "run_times": {"relaxation_and_ground_state": ["The learned potential PET-OMat, first guess at the structure, which DFT may not use (4 atoms): 9 s on 4 vCPUs (AMD EPYC).", "r²SCAN single point, 10 runs (spin-polarised): from 7 s (4 atoms, 200 k-points) to 35 s (16 atoms, 200 k-points, light settings) on 4 vCPUs (AMD EPYC), summing to 2.5 min.", "r²SCAN single point, 5 runs (spin-polarised): from 11 s (16 atoms, 216 k-points, light settings) to 23 s (16 atoms, 400 k-points) on 16 vCPUs (AMD EPYC), summing to 85 s.", "r²SCAN relaxation (4 atoms, 800 k-points, spin-polarised, 5 steps): 19 s on 4 vCPUs (AMD EPYC).", "r²SCAN relaxation, 4 runs (spin-polarised): from 17 s (8 atoms, 405 k-points, 5 steps) to 27 s (8 atoms, 980 k-points, 4 steps) on 16 vCPUs (AMD EPYC), summing to 90 s.", "r²SCAN single point with band energies (4 atoms, 3,888 k-points, bands at 336 k-points, spin-polarised): 22 s on 16 vCPUs (AMD EPYC).", "r²SCAN single point with density of states (4 atoms, 15×15×15 k-mesh, spin-polarised): 14 s on 16 vCPUs (AMD EPYC).", "r²SCAN+SOC single point with density of states (4 atoms, 15×15×15 k-mesh): 30 s on 16 vCPUs (AMD EPYC).", "Together these used 76 vCPU-minutes."]}}